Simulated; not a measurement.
{"material": "Pt on InGaP₂(110)", "family": "semiconductors under one contact", "design": {"semiconductor": "InGaP2", "face": "(110)", "contact": "Pt"}, "name": "Pt on InGaP₂(110)", "semiconductor": "InGaP2", "semiconductor_face": "(110)", "contact": "Pt", "contact_structure": "fcc", "contact_space_group": "Fm-3m", "spin": "none, so any magnetic order is left out", "terminating_element": null, "segregated_element": null, "method": "Periodic cells of alternating semiconductor and contact, each with two interfaces and its own orientation of the contact, which takes the strain. The learned potential PET-MAD chose each cell's endings and arrangement. Our DFT code then relaxed all but the semiconductor's middle in r²SCAN (PAW, 480 eV). A barrier joins r²SCAN's Fermi level to the bulk's HSE06 band edges through the electrostatic potential in that middle, with spin–orbit coupling in the valence edge. It and the interface energy are means of the cell's two interfaces. The interface energy is against the bulk semiconductor and the strained contact, whose strain energy is the learned potential's, at the chemical potentials given, which are in the middle of any range that is left free, and against the pure element for any added atoms. That with no reservoir has each cell at the potentials that favour it least, of those that the two crystals allow with the difference between the two mixed elements held as given. A relaxation has settled once its forces are under 0.12 eV/Å and the next step promises under 0.03 eV, or once they are under 0.35 eV/Å and two steps have gained under 0.03 eV.", "check_against_measurements": {"summary": "The calculated electron barriers were compared with 84 published values, for cleanly laid metals and a few silicides on 16 semiconductors, and their difference between two semiconductors under one contact was 0.42 eV off (root mean square), or 0.38 eV without two partly finished cases. Diamond, SiC, GaN and ZnO were then set aside, as their barriers had been 0.6 to 1.2 eV off in separate checks of changing the contact, and on the other eleven it was 0.30 eV off, against 0.58 eV for predicting none, with barriers that were 0.16 eV too low on average, and nearly 0.4 eV on ZnS, ZnTe and CdTe. The difference between two contacts on one III–V crystal was worse than predicting none, and so was that between two nitrides or other such compounds on Si or Ge. On Ge, counting a later comparison, six of the seven contacts that were calculated under 0.35 eV measure 0.49 to 0.60. The ordered alloys, InAs, GaSb, AlSb, AlP, BP, BAs, BeTe, CdSe, the polar faces of CdS, compound contacts on any of these but Si and Ge, hole barriers, interface energies and the effect of changing the face are unchecked.", "properties": {"electron barrier": {"bar": "missed, with an error in a change of 0.42 eV, against a bar of 0.40 and 1.50 for predicting no change, once two partly finished cases are counted", "least_change_taken_as_resolved": "0.45 eV"}}, "failed": {"a barrier's change between two contacts on one III–V crystal": "an error in a change of 0.22 eV, against a bar of 0.40 and 0.17 for predicting no change", "a barrier's change between two nitrides or other such compounds on Si or Ge": "an error in a change of 0.36 eV, against a bar of 0.40 and 0.26 for predicting no change"}}, "notes": ["every interface is clean and at 0 K; the search lets the outer 3 to 4 Å of each crystal mix, which for a reactive metal can take up most or all of the contact, as that may be only 11 Å thick", "the search is short and can miss the lowest arrangement, and the barriers have no image lowering or band bending", "the k-mesh is shifted to leave out the zone's centre, so states at a band's very edge aren't sampled; a negative barrier means that the Fermi level lies in the band, and its size is rough", "VASP supplied the band edges' small steps from the k-mesh to the true extrema, and the spin–orbit shift", "the two mixed elements' chemical potentials differ as the energies of formation of InP and GaP do, or as nearly as the contact allows", "InGaP₂ is an ordered crystal, which stands for the alloy with equal parts"], "caution": "Some of these results are doubtful; see the notes after them.", "electron_barrier_eV": 0.99, "hole_barrier_eV": 0.74, "hse06_band_gap_eV": 1.73, "interface_energy_J_per_m2": -1.47, "interface_energy_with_no_reservoir_J_per_m2": -1.42, "values_are": "means over the cells", "cells_without_a_result": 0, "barrier_standard_error_eV": 0.08, "barrier_standard_error_is": "from the difference between a cell's two interfaces", "chemical_potentials_against_the_elements_eV": {"In": -0.35, "Ga": -0.64, "P": -0.35, "Pt": 0.0}, "cells": [{"contact_face": "(110)", "contact_strains_percent": [2.5, 1.6], "area_angstrom2": 68.6, "formula": "Ga21In22P40Pt57", "electron_barrier_eV": 1.05, "hole_barrier_eV": 0.68, "interface_energy_J_per_m2": -1.33, "rough_electron_barriers_at_the_semiconductors_upper_and_lower_faces_from_the_field_in_its_middle_eV": [1.13, 0.97], "k_mesh": [4, 4, 1], "largest_force_eV_per_angstrom": 0.068, "relaxation_settled": true, "thickest_mixed_layer_angstrom": 6.5, "contact_atoms": 57, "contact_atoms_over_3.6_angstrom_from_the_semiconductors": 9, "structure_from_the_learned_potential": {"lattice_angstrom": [[4.002, 5.714, 0.0], [-8.004, 5.714, 0.0], [2.478, 2.125, 39.611]], "species": ["Pt", "Pt", "Pt", "Pt", "Pt", "Pt", "P", "Ga", "Ga", "Pt", "Pt", "In", "P", "Pt", "Pt", "Pt", "Pt", "P", "Pt", "Pt", "P", "In", "Pt", "Ga", "Pt", "In", "P", "In", "Pt", "P", "P", "P", "Pt", "Ga", "Ga", "In", "In", "In", "P", "P", "P", "Ga", "P", "Ga", "P", "Ga", "P", "P", "In", "P", "In", "P", "In", "Ga", "P", "Ga", "P", "Ga", "P", "P", "In", "P", "In", "P", "In", "Ga", "P", "Ga", "P", "Ga", "P", "P", "In", "P", "In", "P", "In", "Ga", "P", "Ga", "P", "Ga", "P", "P", "P", "P", "In", "In", "In", "Ga", "Ga", "Ga", "P", "Pt", "Pt", "Pt", "Ga", "Pt", "Pt", "P", "In", "Pt", "In", "Pt", "Pt", "P", "P", "Pt", "Pt", "Pt", "Pt", "In", "Pt", "Pt", "Pt", "P", "Pt", "Pt", "Pt", "Pt", "Pt", "Pt", "Pt", "Pt", "Pt", "Pt", "Pt", "Pt", "Pt", "Pt", "Pt", "Pt", "Pt", "Pt", "Pt", "Pt", "Pt", "Pt", "Pt", "Pt"], "cartesian_positions_angstrom": [[0.817, 4.677, -17.592], [-5.806, 6.364, -17.575], [-1.789, 3.858, -17.388], [-3.229, 7.49, -17.56], [-0.449, 8.5, -17.385], [3.49, 5.61, -17.448], [0.766, 6.695, -16.52], [-3.83, 5.206, -16.339], [-2.819, 9.762, -16.458], [-5.272, 8.86, -16.32], [-1.432, 6.507, -15.729], [0.822, 1.421, -15.487], [-1.326, 3.335, -15.231], [-1.183, 9.312, -14.745], [0.646, 4.563, -14.762], [2.277, 6.802, -14.739], [-4.014, 7.099, -14.51], [-5.278, 9.382, -14.101], [-2.624, 4.748, -14.0], [-3.406, 10.734, -13.654], [-5.097, 5.483, -13.296], [-0.371, 6.919, -13.288], [-5.789, 7.746, -12.396], [-0.523, 1.005, -12.307], [-2.429, 2.714, -12.16], [0.21, 3.838, -12.175], [-3.963, 4.418, -11.712], [-3.724, 9.263, -11.375], [-1.773, 5.468, -11.393], [-6.172, 6.937, -10.197], [1.843, 7.143, -10.194], [-2.403, 7.37, -10.177], [3.796, 5.832, -9.98], [0.042, 5.758, -9.819], [-4.151, 5.817, -9.727], [-5.956, 8.518, -8.119], [-1.966, 2.83, -8.06], [-2.038, 8.627, -7.958], [-4.03, 10.189, -8.059], [0.03, 4.386, -7.946], [-3.976, 4.372, -7.912], [-4.002, 5.714, -6.003], [-2.001, 7.021, -6.003], [4.002, 5.714, -6.003], [-6.003, 7.021, -6.003], [0.0, 5.714, -6.003], [2.001, 7.021, -6.003], [-4.002, 4.406, -4.002], [-2.001, 8.57, -4.002], [-4.002, 10.119, -4.002], [2.001, 2.857, -4.002], [0.0, 4.406, -4.002], [-2.001, 2.857, -4.002], [-4.002, 5.714, -2.001], [-2.001, 7.021, -2.001], [4.002, 5.714, -2.001], [-6.003, 7.021, -2.001], [0.0, 5.714, -2.001], [2.001, 7.021, -2.001], [-4.002, 4.406, 0.0], [-2.001, 8.57, 0.0], [-4.002, 10.119, 0.0], [2.001, 2.857, 0.0], [0.0, 4.406, 0.0], [-2.001, 2.857, 0.0], [-4.002, 5.714, 2.001], [-2.001, 7.021, 2.001], [4.002, 5.714, 2.001], [-6.003, 7.021, 2.001], [0.0, 5.714, 2.001], [2.001, 7.021, 2.001], [-4.002, 4.406, 4.002], [-2.001, 8.57, 4.002], [-4.002, 10.119, 4.002], [2.001, 2.857, 4.002], [0.0, 4.406, 4.002], [-2.001, 2.857, 4.002], [-4.002, 5.714, 6.003], [-2.001, 7.021, 6.003], [4.002, 5.714, 6.003], [-6.003, 7.021, 6.003], [0.0, 5.714, 6.003], [2.001, 7.021, 6.003], [0.005, 4.318, 7.879], [-3.969, 4.388, 7.961], [-4.051, 10.091, 7.94], [-2.005, 8.606, 8.009], [-1.984, 2.756, 8.133], [-6.025, 8.429, 8.148], [0.158, 5.652, 9.798], [3.993, 5.926, 9.739], [-4.199, 5.781, 9.882], [-1.867, 6.915, 10.068], [1.965, 7.249, 10.453], [-6.053, 7.295, 10.54], [-1.716, 8.923, 11.201], [-4.156, 8.79, 10.999], [1.988, 4.681, 11.425], [-2.24, 5.177, 11.602], [-3.381, 3.147, 11.405], [-0.204, 3.186, 11.726], [-3.356, 11.077, 12.216], [-2.797, 8.636, 13.745], [0.37, 6.878, 12.855], [-5.408, 8.211, 13.155], [2.425, 5.942, 13.325], [-5.422, 5.956, 13.354], [-0.088, 9.783, 13.425], [-0.047, 1.829, 14.085], [-1.065, 4.525, 14.044], [-5.326, 10.181, 15.061], [-2.626, 2.461, 15.167], [-3.946, 6.406, 15.064], [-6.692, 5.343, 15.148], [-1.201, 7.072, 15.097], [0.532, 3.733, 15.524], [-0.724, 0.982, 16.645], [-4.701, 3.88, 16.41], [0.647, 5.796, 16.645], [-6.06, 7.79, 16.454], [-3.336, 8.671, 16.508], [-2.119, 4.916, 16.564], [2.656, 4.344, 18.006], [-1.353, 7.252, 17.909], [-0.096, 3.404, 17.838], [-6.674, 5.317, 17.886], [-4.09, 6.328, 17.86], [-2.727, 2.498, 17.941], [-6.071, 7.731, 19.314], [-1.98, 4.854, 19.323], [-0.71, 1.067, 19.331], [-3.376, 8.636, 19.285], [-4.682, 3.908, 19.259], [0.682, 5.81, 19.416], [-6.719, 5.308, 20.598], [-2.718, 2.557, 20.721], [2.669, 4.376, 20.815], [-4.014, 6.236, 20.62], [-1.337, 7.174, 20.668], [0.049, 3.531, 20.823]]}, "structure_relaxed_in_r2scan": {"lattice_angstrom": [[4.002, 5.714, 0.0], [-8.004, 5.714, 0.0], [2.475, 2.283, 39.613]], "species": ["Pt", "Pt", "Pt", "Pt", "Pt", "Pt", "P", "Ga", "Ga", "Pt", "Pt", "In", "P", "Pt", "Pt", "Pt", "Pt", "P", "Pt", "Pt", "P", "In", "Pt", "Ga", "Pt", "In", "P", "In", "Pt", "P", "P", "P", "Pt", "Ga", "Ga", "In", "In", "In", "P", "P", "P", "Ga", "P", "Ga", "P", "Ga", "P", "P", "In", "P", "In", "P", "In", "Ga", "P", "Ga", "P", "Ga", "P", "P", "In", "P", "In", "P", "In", "Ga", "P", "Ga", "P", "Ga", "P", "P", "In", "P", "In", "P", "In", "Ga", "P", "Ga", "P", "Ga", "P", "P", "P", "P", "In", "In", "In", "Ga", "Ga", "Ga", "P", "Pt", "Pt", "Pt", "Ga", "Pt", "Pt", "P", "In", "Pt", "In", "Pt", "Pt", "P", "P", "Pt", "Pt", "Pt", "Pt", "In", "Pt", "Pt", "Pt", "P", "Pt", "Pt", "Pt", "Pt", "Pt", "Pt", "Pt", "Pt", "Pt", "Pt", "Pt", "Pt", "Pt", "Pt", "Pt", "Pt", "Pt", "Pt", "Pt", "Pt", "Pt", "Pt", "Pt", "Pt"], "cartesian_positions_angstrom": [[0.838, 4.686, -17.536], [-5.75, 6.234, -17.599], [-1.692, 3.794, -17.343], [-3.198, 7.41, -17.561], [-0.388, 8.463, -17.382], [3.541, 5.391, -17.714], [0.801, 6.699, -16.464], [-3.756, 5.13, -16.363], [-2.843, 9.668, -16.506], [-5.338, 8.764, -16.36], [-1.429, 6.555, -15.658], [0.581, 1.346, -15.774], [-1.246, 3.499, -15.14], [-1.209, 9.348, -14.769], [0.641, 4.79, -14.648], [2.219, 7.032, -14.629], [-4.146, 7.073, -14.568], [-5.401, 9.361, -14.16], [-2.7, 4.821, -13.968], [-3.516, 10.678, -13.715], [-5.24, 5.508, -13.333], [-0.411, 7.046, -13.202], [-5.795, 7.822, -12.386], [-0.476, 1.057, -12.314], [-2.426, 2.783, -12.098], [0.195, 3.891, -12.132], [-3.972, 4.486, -11.817], [-3.726, 9.313, -11.384], [-1.8, 5.519, -11.366], [-6.143, 6.933, -10.226], [1.839, 7.144, -10.193], [-2.366, 7.443, -10.186], [3.803, 5.864, -9.965], [0.061, 5.737, -9.803], [-4.099, 5.867, -9.766], [-5.962, 8.494, -8.109], [-1.962, 2.825, -8.05], [-2.007, 8.639, -7.949], [-4.033, 10.165, -8.044], [0.043, 4.368, -7.929], [-3.962, 4.403, -7.948], [-4.002, 5.714, -6.003], [-2.001, 7.021, -6.003], [4.002, 5.714, -6.003], [-6.003, 7.021, -6.003], [0.0, 5.714, -6.003], [2.001, 7.021, -6.003], [-4.002, 4.406, -4.002], [-2.001, 8.57, -4.002], [-4.002, 10.119, -4.002], [2.001, 2.857, -4.002], [0.0, 4.406, -4.002], [-2.001, 2.857, -4.002], [-4.002, 5.714, -2.001], [-2.001, 7.021, -2.001], [4.002, 5.714, -2.001], [-6.003, 7.021, -2.001], [0.0, 5.714, -2.001], [2.001, 7.021, -2.001], [-4.002, 4.406, 0.0], [-2.001, 8.57, 0.0], [-4.002, 10.119, 0.0], [2.001, 2.857, 0.0], [0.0, 4.406, 0.0], [-2.001, 2.857, 0.0], [-4.002, 5.714, 2.001], [-2.001, 7.021, 2.001], [4.002, 5.714, 2.001], [-6.003, 7.021, 2.001], [0.0, 5.714, 2.001], [2.001, 7.021, 2.001], [-4.002, 4.406, 4.002], [-2.001, 8.57, 4.002], [-4.002, 10.119, 4.002], [2.001, 2.857, 4.002], [0.0, 4.406, 4.002], [-2.001, 2.857, 4.002], [-4.002, 5.714, 6.003], [-2.001, 7.021, 6.003], [4.002, 5.714, 6.003], [-6.003, 7.021, 6.003], [0.0, 5.714, 6.003], [2.001, 7.021, 6.003], [0.003, 4.312, 7.897], [-3.952, 4.394, 7.955], [-4.046, 10.1, 7.969], [-1.994, 8.64, 7.942], [-1.982, 2.727, 8.157], [-6.024, 8.423, 8.172], [0.109, 5.607, 9.845], [4.016, 5.925, 9.773], [-4.141, 5.869, 9.794], [-1.899, 6.941, 10.0], [1.937, 7.2, 10.487], [-6.015, 7.26, 10.572], [-1.678, 8.779, 11.379], [-4.115, 8.745, 11.117], [1.987, 4.633, 11.417], [-2.16, 5.176, 11.561], [-3.331, 3.188, 11.379], [-0.173, 3.115, 11.723], [-3.379, 11.036, 12.247], [-2.793, 8.643, 13.865], [0.302, 6.911, 12.844], [-5.431, 8.198, 13.219], [2.333, 5.922, 13.282], [-5.451, 5.943, 13.321], [-0.016, 9.881, 13.394], [-0.124, 1.752, 14.043], [-1.1, 4.424, 14.03], [-5.364, 10.241, 15.047], [-2.678, 2.451, 15.192], [-3.993, 6.413, 15.081], [-6.712, 5.352, 15.148], [-1.198, 6.964, 15.093], [0.487, 3.82, 15.55], [-0.753, 1.005, 16.641], [-4.745, 3.84, 16.419], [0.654, 5.815, 16.691], [-6.144, 7.837, 16.363], [-3.407, 8.672, 16.547], [-2.184, 4.91, 16.568], [2.639, 4.38, 18.034], [-1.388, 7.255, 17.917], [-0.128, 3.435, 17.848], [-6.723, 5.312, 17.872], [-4.15, 6.328, 17.846], [-2.744, 2.519, 17.949], [-6.102, 7.739, 19.187], [-1.947, 4.924, 19.318], [-0.716, 1.126, 19.359], [-3.383, 8.653, 19.281], [-4.676, 3.94, 19.241], [0.711, 5.869, 19.443], [-6.716, 5.319, 20.562], [-2.662, 2.665, 20.72], [2.695, 4.453, 20.842], [-3.948, 6.26, 20.576], [-1.253, 7.27, 20.666], [0.085, 3.613, 20.84]]}}, {"contact_face": "(111)", "contact_strains_percent": [3.7, -6.3], "area_angstrom2": 91.5, "formula": "Ga28In28P57Pt83", "electron_barrier_eV": 0.97, "hole_barrier_eV": 0.76, "interface_energy_J_per_m2": -1.45, "depth_of_the_deepest_atom_whose_bonding_differs_from_the_bulks_angstrom": 4.0, "k_mesh": [4, 4, 1], "largest_force_eV_per_angstrom": 0.043, "relaxation_settled": true, "thickest_mixed_layer_angstrom": 7.6, "contact_atoms": 83, "contact_atoms_over_3.6_angstrom_from_the_semiconductors": 15, "structure_from_the_learned_potential": {"lattice_angstrom": [[8.004, 5.714, 0.0], [-8.004, 5.714, 0.0], [-0.342, 0.928, 41.407]], "species": ["P", "Pt", "Pt", "Pt", "Pt", "Pt", "Pt", "Pt", "Pt", "In", "Pt", "Pt", "P", "P", "P", "In", "Pt", "Pt", "Pt", "In", "Pt", "Pt", "In", "Pt", "Pt", "Pt", "Pt", "Pt", "P", "P", "P", "Pt", "Ga", "Pt", "Pt", "Pt", "P", "Pt", "Ga", "Ga", "Ga", "Pt", "In", "In", "In", "P", "In", "P", "P", "P", "Ga", "P", "Ga", "P", "Ga", "P", "Ga", "P", "P", "In", "P", "In", "P", "In", "P", "In", "Ga", "P", "Ga", "P", "Ga", "P", "Ga", "P", "P", "In", "P", "In", "P", "In", "P", "In", "Ga", "P", "Ga", "P", "Ga", "P", "Ga", "P", "P", "In", "P", "In", "P", "In", "P", "In", "Ga", "P", "Ga", "P", "Ga", "P", "Ga", "P", "P", "P", "P", "P", "In", "In", "In", "In", "Ga", "Ga", "Ga", "P", "Ga", "P", "P", "P", "Pt", "P", "P", "Pt", "P", "In", "In", "Pt", "Ga", "Pt", "Pt", "P", "Pt", "In", "Pt", "Pt", "P", "In", "Pt", "Pt", "Pt", "Pt", "Pt", "Pt", "Pt", "Pt", "Ga", "P", "P", "Ga", "Pt", "Pt", "P", "Pt", "P", "Pt", "Pt", "Pt", "Pt", "Pt", "Pt", "Pt", "Pt", "Pt", "Pt", "Ga", "Pt", "Pt", "Pt", "Pt", "Pt", "Pt", "Pt", "Pt", "Pt", "Pt", "Pt", "Pt", "Pt", "Pt", "Pt", "Pt", "Pt", "Pt", "Pt", "Pt", "Pt", "Pt", "Pt", "Pt", "Pt", "Pt", "Pt", "Pt"], "cartesian_positions_angstrom": [[0.457, 10.114, -16.439], [4.102, 6.226, -16.033], [-2.015, 2.741, -15.874], [-3.632, 6.324, -15.646], [1.153, 3.294, -15.745], [-0.928, 5.218, -15.672], [1.271, 6.97, -15.765], [2.795, 9.344, -15.801], [-6.404, 6.292, -15.722], [4.005, 3.497, -15.594], [6.694, 5.742, -15.733], [-1.032, 8.591, -15.701], [4.209, 8.045, -14.552], [1.03, 5.102, -14.404], [-2.234, 5.761, -13.956], [-0.435, 1.852, -13.865], [2.413, 2.029, -13.566], [-2.671, 7.956, -13.491], [0.212, 10.587, -13.519], [-5.03, 5.078, -13.496], [2.913, 6.293, -13.627], [5.478, 5.073, -13.215], [0.116, 7.897, -13.318], [5.009, 7.796, -12.332], [-2.602, 4.825, -11.977], [0.741, 5.506, -12.155], [3.07, 4.093, -11.812], [-0.496, 3.199, -11.478], [-2.753, 9.247, -11.52], [1.629, 2.424, -11.464], [0.745, 10.148, -11.362], [-4.992, 3.868, -11.075], [2.946, 6.972, -11.208], [-1.964, 7.272, -10.634], [0.756, 7.928, -10.589], [-6.149, 6.353, -10.146], [-1.811, 1.754, -10.191], [4.88, 5.497, -10.19], [-3.766, 5.807, -9.85], [-0.421, 5.505, -9.908], [7.443, 5.514, -9.654], [2.112, 5.611, -9.335], [2.121, 2.565, -8.266], [-2.074, 8.374, -8.216], [1.976, 8.37, -8.195], [3.959, 4.542, -8.183], [-1.974, 2.939, -7.951], [-4.047, 4.381, -7.943], [0.195, 4.38, -7.934], [-0.069, 9.955, -7.793], [-4.002, 5.714, -6.003], [2.001, 7.021, -6.003], [8.004, 5.714, -6.003], [-2.001, 7.021, -6.003], [0.0, 5.714, -6.003], [6.003, 7.021, -6.003], [4.002, 5.714, -6.003], [-6.003, 7.021, -6.003], [-4.002, 4.406, -4.002], [2.001, 8.57, -4.002], [0.0, 10.119, -4.002], [-2.001, 8.57, -4.002], [0.0, 4.406, -4.002], [-2.001, 2.857, -4.002], [4.002, 4.406, -4.002], [2.001, 2.857, -4.002], [-4.002, 5.714, -2.001], [2.001, 7.021, -2.001], [8.004, 5.714, -2.001], [-2.001, 7.021, -2.001], [0.0, 5.714, -2.001], [6.003, 7.021, -2.001], [4.002, 5.714, -2.001], [-6.003, 7.021, -2.001], [-4.002, 4.406, 0.0], [2.001, 8.57, 0.0], [0.0, 10.119, 0.0], [-2.001, 8.57, 0.0], [0.0, 4.406, 0.0], [-2.001, 2.857, 0.0], [4.002, 4.406, 0.0], [2.001, 2.857, 0.0], [-4.002, 5.714, 2.001], [2.001, 7.021, 2.001], [8.004, 5.714, 2.001], [-2.001, 7.021, 2.001], [0.0, 5.714, 2.001], [6.003, 7.021, 2.001], [4.002, 5.714, 2.001], [-6.003, 7.021, 2.001], [-4.002, 4.406, 4.002], [2.001, 8.57, 4.002], [0.0, 10.119, 4.002], [-2.001, 8.57, 4.002], [0.0, 4.406, 4.002], [-2.001, 2.857, 4.002], [4.002, 4.406, 4.002], [2.001, 2.857, 4.002], [-4.002, 5.714, 6.003], [2.001, 7.021, 6.003], [8.004, 5.714, 6.003], [-2.001, 7.021, 6.003], [0.0, 5.714, 6.003], [6.003, 7.021, 6.003], [4.002, 5.714, 6.003], [-6.003, 7.021, 6.003], [4.007, 4.348, 7.886], [-3.999, 4.378, 7.998], [0.046, 10.108, 7.996], [-0.057, 4.458, 8.034], [1.948, 2.893, 7.991], [-1.965, 8.577, 7.978], [-2.001, 2.837, 8.046], [2.019, 8.506, 8.107], [-3.925, 5.855, 9.824], [4.121, 5.424, 9.971], [-0.09, 5.835, 10.005], [-6.065, 6.932, 9.944], [-0.136, 11.237, 10.091], [5.963, 6.983, 10.032], [2.09, 6.826, 10.086], [-2.075, 7.313, 10.132], [-3.293, 9.135, 11.367], [2.558, 2.591, 11.533], [-0.232, 4.72, 12.109], [-0.812, 9.98, 12.1], [-3.995, 5.438, 12.197], [-1.87, 2.166, 12.412], [2.227, 7.238, 12.575], [0.781, 2.806, 12.971], [5.077, 5.077, 13.152], [-2.191, 4.716, 13.288], [-4.575, 7.307, 13.422], [0.894, 10.382, 13.465], [-4.892, 3.901, 13.532], [-1.79, 7.685, 13.568], [0.279, 5.918, 13.983], [4.344, 7.106, 14.21], [-6.853, 6.622, 14.422], [2.468, 4.419, 14.473], [0.969, 8.481, 14.74], [-1.261, 10.076, 15.036], [-0.986, 1.481, 15.151], [-3.229, 4.638, 15.768], [-3.67, 8.692, 15.774], [-5.36, 6.355, 16.117], [2.403, 6.676, 16.134], [-0.42, 7.025, 16.468], [4.741, 5.461, 16.366], [-1.326, 3.438, 16.302], [-2.662, 6.701, 16.5], [2.463, 9.427, 16.481], [0.658, 4.567, 16.613], [4.808, 7.84, 16.999], [-0.781, 10.246, 17.315], [0.633, 1.919, 17.414], [2.576, 3.218, 17.366], [1.268, 10.816, 18.253], [-2.891, 9.458, 18.377], [2.836, 5.208, 18.46], [-3.964, 4.438, 18.496], [-2.237, 6.54, 18.69], [-0.354, 8.546, 18.756], [2.324, 7.946, 18.544], [-1.23, 3.584, 18.594], [6.495, 6.312, 18.511], [-4.961, 7.269, 18.83], [0.366, 5.882, 18.82], [-0.146, 11.038, 20.684], [1.411, 1.731, 20.942], [3.184, 3.724, 20.826], [1.141, 8.691, 20.938], [-5.28, 5.082, 20.8], [-3.554, 7.044, 21.08], [-1.964, 9.119, 20.984], [3.924, 8.298, 20.732], [-2.392, 4.623, 20.889], [-0.654, 6.711, 21.005], [4.877, 5.794, 20.654], [-1.331, 2.094, 20.855], [0.395, 4.18, 20.786], [2.167, 6.24, 20.906], [1.189, 10.298, 23.111], [-5.082, 6.615, 23.361], [-3.436, 8.682, 23.454], [2.337, 7.864, 23.201], [-3.949, 4.193, 23.229], [-2.281, 6.222, 23.31], [-0.589, 8.283, 23.341], [5.159, 7.478, 23.111], [-1.042, 3.798, 23.238], [0.601, 5.844, 23.404], [6.202, 5.016, 23.162], [-0.027, 1.336, 23.215], [1.731, 3.346, 23.272], [3.424, 5.396, 23.258]]}, "structure_relaxed_in_r2scan": {"lattice_angstrom": [[8.004, 5.714, 0.0], [-8.004, 5.714, 0.0], [-0.441, 0.799, 41.339]], "species": ["P", "Pt", "Pt", "Pt", "Pt", "Pt", "Pt", "Pt", "Pt", "In", "Pt", "Pt", "P", "P", "P", "In", "Pt", "Pt", "Pt", "In", "Pt", "Pt", "In", "Pt", "Pt", "Pt", "Pt", "Pt", "P", "P", "P", "Pt", "Ga", "Pt", "Pt", "Pt", "P", "Pt", "Ga", "Ga", "Ga", "Pt", "In", "In", "In", "P", "In", "P", "P", "P", "Ga", "P", "Ga", "P", "Ga", "P", "Ga", "P", "P", "In", "P", "In", "P", "In", "P", "In", "Ga", "P", "Ga", "P", "Ga", "P", "Ga", "P", "P", "In", "P", "In", "P", "In", "P", "In", "Ga", "P", "Ga", "P", "Ga", "P", "Ga", "P", "P", "In", "P", "In", "P", "In", "P", "In", "Ga", "P", "Ga", "P", "Ga", "P", "Ga", "P", "P", "P", "P", "P", "In", "In", "In", "In", "Ga", "Ga", "Ga", "P", "Ga", "P", "P", "P", "Pt", "P", "P", "Pt", "P", "In", "In", "Pt", "Ga", "Pt", "Pt", "P", "Pt", "In", "Pt", "Pt", "P", "In", "Pt", "Pt", "Pt", "Pt", "Pt", "Pt", "Pt", "Pt", "Ga", "P", "P", "Ga", "Pt", "Pt", "P", "Pt", "P", "Pt", "Pt", "Pt", "Pt", "Pt", "Pt", "Pt", "Pt", "Pt", "Pt", "Ga", "Pt", "Pt", "Pt", "Pt", "Pt", "Pt", "Pt", "Pt", "Pt", "Pt", "Pt", "Pt", "Pt", "Pt", "Pt", "Pt", "Pt", "Pt", "Pt", "Pt", "Pt", "Pt", "Pt", "Pt", "Pt", "Pt", "Pt", "Pt"], "cartesian_positions_angstrom": [[0.686, 9.956, -16.003], [4.267, 6.16, -15.909], [-1.968, 2.822, -15.862], [-3.588, 6.17, -15.627], [1.152, 3.322, -15.756], [-0.893, 5.335, -15.579], [1.376, 6.961, -15.777], [2.958, 9.314, -15.72], [-6.319, 6.332, -15.771], [3.982, 3.434, -15.622], [6.907, 5.739, -15.895], [-1.036, 8.51, -15.716], [4.336, 7.98, -14.467], [1.09, 5.092, -14.4], [-2.258, 5.686, -13.854], [-0.458, 1.793, -13.89], [2.348, 2.078, -13.555], [-2.762, 7.881, -13.469], [0.186, 10.505, -13.542], [-5.07, 5.135, -13.435], [2.906, 6.297, -13.587], [5.417, 5.012, -13.361], [0.019, 7.826, -13.298], [5.013, 7.666, -12.24], [-2.573, 4.716, -11.873], [0.724, 5.459, -12.165], [3.057, 4.09, -11.784], [-0.424, 3.133, -11.53], [-2.757, 9.338, -11.548], [1.685, 2.349, -11.418], [0.692, 10.044, -11.346], [-5.061, 3.818, -11.098], [2.927, 6.888, -11.115], [-1.996, 7.327, -10.719], [0.746, 7.822, -10.544], [-6.13, 6.312, -10.086], [-1.726, 1.724, -10.188], [4.842, 5.512, -10.069], [-3.732, 5.766, -9.875], [-0.546, 5.462, -9.971], [7.41, 5.45, -9.68], [2.051, 5.305, -9.353], [2.074, 2.551, -8.27], [-2.078, 8.313, -8.243], [1.978, 8.429, -8.181], [3.98, 4.504, -8.122], [-1.978, 2.904, -7.967], [-4.018, 4.387, -7.943], [0.145, 4.426, -7.963], [-0.099, 9.932, -7.781], [-4.002, 5.714, -6.003], [2.001, 7.021, -6.003], [8.004, 5.714, -6.003], [-2.001, 7.021, -6.003], [0.0, 5.714, -6.003], [6.003, 7.021, -6.003], [4.002, 5.714, -6.003], [-6.003, 7.021, -6.003], [-4.002, 4.406, -4.002], [2.001, 8.57, -4.002], [0.0, 10.119, -4.002], [-2.001, 8.57, -4.002], [0.0, 4.406, -4.002], [-2.001, 2.857, -4.002], [4.002, 4.406, -4.002], [2.001, 2.857, -4.002], [-4.002, 5.714, -2.001], [2.001, 7.021, -2.001], [8.004, 5.714, -2.001], [-2.001, 7.021, -2.001], [0.0, 5.714, -2.001], [6.003, 7.021, -2.001], [4.002, 5.714, -2.001], [-6.003, 7.021, -2.001], [-4.002, 4.406, 0.0], [2.001, 8.57, 0.0], [0.0, 10.119, 0.0], [-2.001, 8.57, 0.0], [0.0, 4.406, 0.0], [-2.001, 2.857, 0.0], [4.002, 4.406, 0.0], [2.001, 2.857, 0.0], [-4.002, 5.714, 2.001], [2.001, 7.021, 2.001], [8.004, 5.714, 2.001], [-2.001, 7.021, 2.001], [0.0, 5.714, 2.001], [6.003, 7.021, 2.001], [4.002, 5.714, 2.001], [-6.003, 7.021, 2.001], [-4.002, 4.406, 4.002], [2.001, 8.57, 4.002], [0.0, 10.119, 4.002], [-2.001, 8.57, 4.002], [0.0, 4.406, 4.002], [-2.001, 2.857, 4.002], [4.002, 4.406, 4.002], [2.001, 2.857, 4.002], [-4.002, 5.714, 6.003], [2.001, 7.021, 6.003], [8.004, 5.714, 6.003], [-2.001, 7.021, 6.003], [0.0, 5.714, 6.003], [6.003, 7.021, 6.003], [4.002, 5.714, 6.003], [-6.003, 7.021, 6.003], [4.016, 4.365, 7.905], [-4.0, 4.342, 7.962], [0.045, 10.107, 7.993], [-0.033, 4.453, 8.036], [1.97, 2.888, 7.994], [-1.958, 8.582, 7.979], [-1.973, 2.84, 8.042], [2.007, 8.491, 8.111], [-3.929, 5.807, 9.768], [4.156, 5.475, 9.986], [-0.077, 5.806, 10.026], [-6.045, 6.915, 9.931], [-0.124, 11.235, 10.093], [6.002, 7.031, 10.066], [2.088, 6.83, 10.108], [-2.077, 7.236, 10.098], [-3.209, 9.127, 11.262], [2.661, 2.536, 11.511], [-0.193, 4.696, 12.164], [-0.753, 9.981, 12.095], [-4.006, 5.304, 12.139], [-1.891, 2.214, 12.467], [2.178, 7.309, 12.589], [0.887, 2.773, 12.948], [5.102, 5.078, 13.016], [-2.189, 4.76, 13.307], [-4.582, 7.166, 13.386], [0.878, 10.395, 13.534], [-4.9, 3.899, 13.604], [-1.842, 7.723, 13.559], [0.255, 5.972, 14.031], [4.31, 6.978, 14.212], [-6.832, 6.638, 14.454], [2.502, 4.522, 14.422], [0.933, 8.528, 14.845], [-1.306, 10.114, 15.007], [-0.969, 1.566, 15.052], [-3.162, 4.752, 15.789], [-3.724, 8.669, 15.727], [-5.376, 6.371, 16.169], [2.406, 6.705, 16.195], [-0.317, 6.983, 16.583], [4.752, 5.498, 16.426], [-1.28, 3.48, 16.28], [-2.545, 6.799, 16.478], [2.561, 9.425, 16.523], [0.737, 4.543, 16.598], [4.826, 7.938, 16.93], [-0.781, 10.192, 17.277], [0.586, 1.947, 17.445], [2.572, 3.203, 17.36], [1.229, 10.812, 18.227], [-2.861, 9.402, 18.31], [2.917, 5.175, 18.49], [-3.992, 4.472, 18.552], [-2.254, 6.579, 18.683], [-0.324, 8.553, 18.779], [2.373, 7.947, 18.595], [-1.258, 3.597, 18.58], [6.476, 6.277, 18.426], [-4.977, 7.254, 18.804], [0.378, 5.835, 18.862], [-0.169, 10.991, 20.668], [1.382, 1.706, 20.88], [3.19, 3.684, 20.813], [1.124, 8.639, 21.011], [-5.352, 5.05, 20.835], [-3.574, 6.971, 21.048], [-2.031, 9.1, 20.923], [3.882, 8.284, 20.821], [-2.391, 4.564, 20.895], [-0.709, 6.683, 21.012], [4.843, 5.786, 20.57], [-1.35, 2.04, 20.802], [0.363, 4.152, 20.786], [2.124, 6.197, 20.914], [1.064, 10.348, 23.234], [-5.163, 6.655, 23.278], [-3.413, 8.665, 23.479], [2.393, 7.867, 23.266], [-3.994, 4.235, 23.21], [-2.293, 6.219, 23.306], [-0.604, 8.293, 23.266], [5.181, 7.516, 23.126], [-1.025, 3.825, 23.22], [0.617, 5.876, 23.403], [6.227, 5.034, 23.042], [-0.022, 1.378, 23.13], [1.76, 3.398, 23.223], [3.496, 5.386, 23.172]]}}, {"contact_face": "(110)", "contact_strains_percent": [-3.3, -4.2], "area_angstrom2": 91.5, "formula": "Ga28In29P56Pt79", "electron_barrier_eV": 0.87, "hole_barrier_eV": 0.86, "interface_energy_J_per_m2": -1.21, "rough_electron_barriers_at_the_semiconductors_upper_and_lower_faces_from_the_field_in_its_middle_eV": [0.58, 1.16], "k_mesh": [4, 2, 1], "largest_force_eV_per_angstrom": 0.052, "relaxation_settled": true, "thickest_mixed_layer_angstrom": 7.1, "contact_atoms": 79, "contact_atoms_over_3.6_angstrom_from_the_semiconductors": 13, "structure_from_the_learned_potential": {"lattice_angstrom": [[8.004, 0.0, 0.0], [0.0, 11.427, 0.0], [1.671, -0.033, 40.711]], "species": ["Pt", "Pt", "Pt", "In", "Pt", "Pt", "Pt", "Pt", "Pt", "Pt", "Pt", "Pt", "Pt", "Pt", "In", "Pt", "In", "P", "P", "Pt", "Pt", "Pt", "Pt", "In", "Pt", "Pt", "P", "Pt", "Pt", "P", "In", "P", "Pt", "P", "Ga", "Pt", "Pt", "P", "Pt", "Ga", "P", "Ga", "Ga", "In", "In", "In", "P", "In", "P", "P", "P", "Ga", "P", "Ga", "P", "Ga", "P", "Ga", "P", "P", "In", "P", "In", "P", "In", "P", "In", "Ga", "P", "Ga", "P", "Ga", "P", "Ga", "P", "P", "In", "P", "In", "P", "In", "P", "In", "Ga", "P", "Ga", "P", "Ga", "P", "Ga", "P", "P", "In", "P", "In", "P", "In", "P", "In", "Ga", "P", "Ga", "P", "Ga", "P", "Ga", "P", "P", "P", "P", "P", "In", "In", "In", "In", "Ga", "Ga", "Ga", "P", "Ga", "P", "P", "P", "Pt", "Pt", "P", "P", "Pt", "Pt", "P", "Pt", "P", "In", "In", "In", "P", "In", "Pt", "Pt", "Pt", "Pt", "Pt", "Pt", "Pt", "Pt", "Ga", "P", "P", "Pt", "P", "Pt", "Ga", "Pt", "Pt", "Pt", "Pt", "Ga", "Pt", "Pt", "Pt", "Pt", "Pt", "Pt", "Pt", "Ga", "Pt", "Pt", "Pt", "Pt", "Pt", "Pt", "Pt", "Pt", "Pt", "Pt", "Pt", "Pt", "Pt", "Pt", "Pt", "Pt", "Pt", "Pt", "Pt", "Pt", "Pt", "Pt", "Pt", "Pt", "Pt", "Pt", "Pt"], "cartesian_positions_angstrom": [[3.388, 8.822, -16.674], [0.823, 5.076, -16.645], [1.659, 2.488, -16.572], [4.238, 6.256, -16.59], [5.212, 3.7, -16.488], [6.99, 10.121, -16.473], [7.847, 7.609, -16.525], [6.138, 1.2, -16.426], [2.567, 11.388, -16.399], [6.492, 5.607, -15.057], [5.503, 8.17, -15.005], [2.977, 4.413, -14.984], [1.186, 9.501, -14.956], [7.588, 3.078, -14.935], [3.787, 1.8, -14.891], [5.058, 10.831, -14.689], [0.242, 0.574, -14.719], [3.068, 8.353, -14.48], [0.724, 5.295, -14.382], [7.771, 7.556, -13.714], [5.34, 3.523, -13.622], [2.356, 6.565, -13.282], [2.431, 11.404, -13.19], [4.964, 6.109, -12.917], [1.345, 3.723, -12.805], [4.274, 8.959, -12.613], [5.938, 10.648, -12.605], [0.142, 9.954, -12.079], [4.744, 1.106, -11.855], [2.412, 1.904, -11.834], [7.029, 3.525, -11.546], [7.498, 7.746, -11.475], [3.776, 3.925, -11.453], [2.554, 9.863, -11.371], [1.856, 5.302, -10.815], [1.72, 7.784, -10.765], [5.382, 7.647, -10.626], [6.259, 1.482, -10.162], [7.588, 5.911, -9.904], [7.958, 11.281, -9.979], [1.852, 1.299, -9.813], [5.027, 5.335, -9.871], [3.698, 11.294, -9.836], [1.979, 8.441, -8.176], [6.039, 8.44, -8.125], [6.02, 2.812, -7.974], [7.917, 4.514, -8.044], [1.94, 3.007, -7.956], [8.001, 10.057, -7.945], [4.031, 10.028, -7.911], [4.052, 4.406, -7.922], [8.004, 0.0, -6.003], [6.003, 7.021, -6.003], [8.004, 5.714, -6.003], [6.003, 1.308, -6.003], [4.002, 0.0, -6.003], [2.001, 7.021, -6.003], [4.002, 5.714, -6.003], [2.001, 1.308, -6.003], [8.004, 10.119, -4.002], [6.003, 8.57, -4.002], [8.004, 4.406, -4.002], [6.003, 2.857, -4.002], [4.002, 10.119, -4.002], [2.001, 8.57, -4.002], [4.002, 4.406, -4.002], [2.001, 2.857, -4.002], [8.004, 0.0, -2.001], [6.003, 7.021, -2.001], [8.004, 5.714, -2.001], [6.003, 1.308, -2.001], [4.002, 0.0, -2.001], [2.001, 7.021, -2.001], [4.002, 5.714, -2.001], [2.001, 1.308, -2.001], [8.004, 10.119, 0.0], [6.003, 8.57, 0.0], [8.004, 4.406, 0.0], [6.003, 2.857, 0.0], [4.002, 10.119, 0.0], [2.001, 8.57, 0.0], [4.002, 4.406, 0.0], [2.001, 2.857, 0.0], [8.004, 0.0, 2.001], [6.003, 7.021, 2.001], [8.004, 5.714, 2.001], [6.003, 1.308, 2.001], [4.002, 0.0, 2.001], [2.001, 7.021, 2.001], [4.002, 5.714, 2.001], [2.001, 1.308, 2.001], [8.004, 10.119, 4.002], [6.003, 8.57, 4.002], [8.004, 4.406, 4.002], [6.003, 2.857, 4.002], [4.002, 10.119, 4.002], [2.001, 8.57, 4.002], [4.002, 4.406, 4.002], [2.001, 2.857, 4.002], [8.004, 0.0, 6.003], [6.003, 7.021, 6.003], [8.004, 5.714, 6.003], [6.003, 1.308, 6.003], [4.002, 0.0, 6.003], [2.001, 7.021, 6.003], [4.002, 5.714, 6.003], [2.001, 1.308, 6.003], [4.006, 4.357, 7.871], [0.005, 4.349, 7.947], [7.939, 10.087, 7.937], [4.033, 10.126, 7.988], [2.005, 8.686, 7.865], [6.013, 2.793, 8.074], [2.038, 2.801, 8.106], [5.945, 8.446, 8.17], [3.495, 5.52, 9.833], [0.202, 5.852, 9.744], [0.322, 11.052, 10.048], [2.048, 7.287, 9.932], [3.879, 11.171, 10.128], [5.647, 1.354, 10.201], [6.244, 7.048, 10.394], [2.402, 2.547, 10.736], [5.373, 5.02, 11.223], [6.251, 10.737, 11.259], [7.417, 4.111, 12.187], [4.574, 2.85, 11.429], [1.574, 4.647, 11.551], [1.987, 0.34, 11.668], [7.074, 8.515, 11.868], [1.404, 7.722, 12.09], [1.845, 9.81, 13.022], [3.524, 6.135, 13.087], [7.643, 0.351, 13.356], [4.152, 11.32, 13.444], [6.896, 5.361, 13.877], [2.051, 2.488, 13.645], [4.702, 2.462, 13.643], [5.996, 9.496, 13.751], [7.654, 7.452, 14.074], [1.204, 5.122, 14.5], [3.329, 8.63, 14.38], [7.36, 2.815, 14.278], [5.007, 4.838, 15.024], [0.702, 9.89, 15.058], [1.544, 7.386, 15.725], [5.252, 8.616, 15.79], [2.937, 4.748, 15.963], [4.036, 1.186, 15.985], [6.413, 1.621, 15.984], [1.525, 2.849, 16.303], [1.753, 11.709, 16.42], [6.287, 10.784, 16.343], [3.87, 6.901, 16.612], [7.276, 8.022, 16.749], [5.595, 3.354, 17.222], [-0.13, 4.232, 17.624], [7.717, 1.3, 17.872], [6.078, 5.976, 17.993], [0.685, 10.095, 17.961], [2.436, 4.955, 18.159], [1.56, 7.536, 18.189], [5.02, 8.905, 18.101], [3.292, 2.339, 18.318], [4.26, 11.327, 18.243], [2.873, 9.487, 19.56], [7.303, 8.161, 19.571], [3.808, 6.899, 19.577], [1.898, 0.509, 19.568], [6.438, 10.742, 19.545], [0.994, 3.031, 19.633], [5.552, 1.813, 19.616], [0.18, 5.621, 19.685], [4.716, 4.341, 19.665], [0.666, 10.115, 21.09], [5.096, 8.817, 21.087], [1.505, 7.56, 21.119], [7.709, 1.172, 21.133], [4.207, 11.321, 21.172], [6.884, 3.715, 21.157], [3.285, 2.389, 21.145], [5.98, 6.26, 21.117], [2.425, 4.97, 21.111], [6.463, 10.733, 22.684], [2.832, 9.439, 22.659], [7.305, 8.196, 22.593], [5.541, 1.794, 22.703], [1.996, 0.533, 22.705], [4.668, 4.336, 22.595], [1.052, 3.046, 22.658], [3.726, 6.911, 22.568], [0.222, 5.632, 22.655]]}, "structure_relaxed_in_r2scan": {"lattice_angstrom": [[8.004, 0.0, 0.0], [0.0, 11.427, 0.0], [1.691, -0.019, 40.675]], "species": ["Pt", "Pt", "Pt", "In", "Pt", "Pt", "Pt", "Pt", "Pt", "Pt", "Pt", "Pt", "Pt", "Pt", "In", "Pt", "In", "P", "P", "Pt", "Pt", "Pt", "Pt", "In", "Pt", "Pt", "P", "Pt", "Pt", "P", "In", "P", "Pt", "P", "Ga", "Pt", "Pt", "P", "Pt", "Ga", "P", "Ga", "Ga", "In", "In", "In", "P", "In", "P", "P", "P", "Ga", "P", "Ga", "P", "Ga", "P", "Ga", "P", "P", "In", "P", "In", "P", "In", "P", "In", "Ga", "P", "Ga", "P", "Ga", "P", "Ga", "P", "P", "In", "P", "In", "P", "In", "P", "In", "Ga", "P", "Ga", "P", "Ga", "P", "Ga", "P", "P", "In", "P", "In", "P", "In", "P", "In", "Ga", "P", "Ga", "P", "Ga", "P", "Ga", "P", "P", "P", "P", "P", "In", "In", "In", "In", "Ga", "Ga", "Ga", "P", "Ga", "P", "P", "P", "Pt", "Pt", "P", "P", "Pt", "Pt", "P", "Pt", "P", "In", "In", "In", "P", "In", "Pt", "Pt", "Pt", "Pt", "Pt", "Pt", "Pt", "Pt", "Ga", "P", "P", "Pt", "P", "Pt", "Ga", "Pt", "Pt", "Pt", "Pt", "Ga", "Pt", "Pt", "Pt", "Pt", "Pt", "Pt", "Pt", "Ga", "Pt", "Pt", "Pt", "Pt", "Pt", "Pt", "Pt", "Pt", "Pt", "Pt", "Pt", "Pt", "Pt", "Pt", "Pt", "Pt", "Pt", "Pt", "Pt", "Pt", "Pt", "Pt", "Pt", "Pt", "Pt", "Pt", "Pt"], "cartesian_positions_angstrom": [[3.359, 8.81, -16.708], [0.802, 5.059, -16.696], [1.634, 2.45, -16.586], [4.212, 6.247, -16.616], [5.192, 3.708, -16.512], [6.986, 10.13, -16.484], [7.831, 7.6, -16.546], [6.148, 1.218, -16.418], [2.55, 11.375, -16.406], [6.532, 5.616, -15.082], [5.483, 8.163, -15.039], [2.953, 4.381, -15.014], [1.186, 9.471, -14.998], [7.606, 3.063, -14.889], [3.796, 1.778, -14.93], [5.081, 10.83, -14.672], [0.227, 0.539, -14.707], [3.077, 8.37, -14.509], [0.726, 5.147, -14.444], [7.735, 7.598, -13.736], [5.325, 3.558, -13.663], [2.255, 6.561, -13.416], [2.451, 11.415, -13.19], [4.869, 6.102, -12.961], [1.423, 3.75, -12.752], [4.293, 8.965, -12.651], [5.943, 10.658, -12.594], [0.134, 9.979, -12.092], [4.739, 1.089, -11.822], [2.448, 1.9, -11.81], [7.027, 3.601, -11.593], [7.531, 7.751, -11.523], [3.875, 3.888, -11.379], [2.563, 9.856, -11.389], [1.953, 5.319, -10.837], [1.742, 7.783, -10.81], [5.436, 7.669, -10.66], [6.312, 1.551, -10.199], [7.65, 5.922, -9.932], [7.953, 11.287, -9.986], [1.872, 1.279, -9.794], [5.028, 5.407, -9.811], [3.674, 11.227, -9.829], [1.969, 8.441, -8.192], [6.025, 8.414, -8.133], [6.031, 2.799, -7.986], [7.925, 4.506, -8.054], [1.947, 3.006, -7.956], [7.981, 10.053, -7.955], [4.032, 10.015, -7.895], [4.067, 4.395, -7.907], [8.004, 0.0, -6.003], [6.003, 7.021, -6.003], [8.004, 5.714, -6.003], [6.003, 1.308, -6.003], [4.002, 0.0, -6.003], [2.001, 7.021, -6.003], [4.002, 5.714, -6.003], [2.001, 1.308, -6.003], [8.004, 10.119, -4.002], [6.003, 8.57, -4.002], [8.004, 4.406, -4.002], [6.003, 2.857, -4.002], [4.002, 10.119, -4.002], [2.001, 8.57, -4.002], [4.002, 4.406, -4.002], [2.001, 2.857, -4.002], [8.004, 0.0, -2.001], [6.003, 7.021, -2.001], [8.004, 5.714, -2.001], [6.003, 1.308, -2.001], [4.002, 0.0, -2.001], [2.001, 7.021, -2.001], [4.002, 5.714, -2.001], [2.001, 1.308, -2.001], [8.004, 10.119, 0.0], [6.003, 8.57, 0.0], [8.004, 4.406, 0.0], [6.003, 2.857, 0.0], [4.002, 10.119, 0.0], [2.001, 8.57, 0.0], [4.002, 4.406, 0.0], [2.001, 2.857, 0.0], [8.004, 0.0, 2.001], [6.003, 7.021, 2.001], [8.004, 5.714, 2.001], [6.003, 1.308, 2.001], [4.002, 0.0, 2.001], [2.001, 7.021, 2.001], [4.002, 5.714, 2.001], [2.001, 1.308, 2.001], [8.004, 10.119, 4.002], [6.003, 8.57, 4.002], [8.004, 4.406, 4.002], [6.003, 2.857, 4.002], [4.002, 10.119, 4.002], [2.001, 8.57, 4.002], [4.002, 4.406, 4.002], [2.001, 2.857, 4.002], [8.004, 0.0, 6.003], [6.003, 7.021, 6.003], [8.004, 5.714, 6.003], [6.003, 1.308, 6.003], [4.002, 0.0, 6.003], [2.001, 7.021, 6.003], [4.002, 5.714, 6.003], [2.001, 1.308, 6.003], [4.026, 4.353, 7.871], [-0.002, 4.339, 7.934], [7.962, 10.08, 7.957], [4.011, 10.121, 8.026], [2.005, 8.626, 7.916], [6.007, 2.778, 8.063], [2.048, 2.805, 8.116], [5.954, 8.468, 8.162], [3.656, 5.467, 9.875], [0.085, 5.844, 9.722], [0.377, 11.044, 10.08], [2.051, 7.151, 10.002], [3.863, 11.228, 10.139], [5.659, 1.375, 10.186], [6.188, 7.097, 10.427], [2.449, 2.597, 10.735], [5.494, 5.078, 11.407], [6.273, 10.753, 11.238], [7.594, 4.051, 12.292], [4.625, 2.882, 11.418], [1.63, 4.731, 11.41], [2.013, 0.382, 11.728], [7.064, 8.55, 11.882], [1.394, 7.852, 12.078], [1.854, 9.872, 13.076], [3.432, 6.238, 13.049], [7.623, 0.336, 13.352], [4.15, 11.387, 13.528], [6.73, 5.453, 13.752], [2.091, 2.438, 13.689], [4.737, 2.521, 13.622], [5.952, 9.536, 13.773], [7.585, 7.475, 14.05], [1.106, 5.08, 14.323], [3.312, 8.664, 14.416], [7.365, 2.735, 14.314], [4.885, 4.921, 14.951], [0.69, 9.874, 15.066], [1.485, 7.346, 15.684], [5.242, 8.607, 15.807], [2.778, 4.822, 15.872], [4.03, 1.269, 16.004], [6.397, 1.634, 16.05], [1.529, 2.863, 16.311], [1.771, 11.706, 16.416], [6.264, 10.788, 16.366], [3.813, 6.908, 16.606], [7.269, 8.052, 16.759], [5.533, 3.433, 17.148], [-0.184, 4.214, 17.632], [7.729, 1.285, 17.871], [6.04, 6.017, 17.978], [0.687, 10.109, 17.952], [2.386, 4.962, 18.107], [1.543, 7.549, 18.161], [5.012, 8.891, 18.118], [3.299, 2.374, 18.333], [4.256, 11.358, 18.317], [2.871, 9.476, 19.566], [7.314, 8.17, 19.548], [3.774, 6.893, 19.559], [1.913, 0.509, 19.557], [6.439, 10.749, 19.552], [0.988, 3.039, 19.598], [5.572, 1.84, 19.591], [0.149, 5.62, 19.668], [4.678, 4.355, 19.654], [0.657, 10.113, 21.062], [5.094, 8.83, 21.054], [1.495, 7.559, 21.072], [7.72, 1.176, 21.1], [4.22, 11.337, 21.164], [6.878, 3.71, 21.139], [3.282, 2.399, 21.116], [5.973, 6.268, 21.082], [2.402, 4.964, 21.063], [6.484, 10.742, 22.674], [2.815, 9.441, 22.62], [7.317, 8.202, 22.543], [5.552, 1.794, 22.666], [1.998, 0.535, 22.63], [4.66, 4.33, 22.55], [1.056, 3.05, 22.632], [3.722, 6.913, 22.49], [0.214, 5.64, 22.609]]}}, {"contact_face": "(111)", "contact_strains_percent": [-4.2, -5.3], "area_angstrom2": 91.5, "formula": "Ga24In29P52Pt88", "electron_barrier_eV": 1.07, "hole_barrier_eV": 0.66, "interface_energy_J_per_m2": -1.91, "rough_electron_barriers_at_the_semiconductors_upper_and_lower_faces_from_the_field_in_its_middle_eV": [1.15, 0.99], "depth_of_the_deepest_atom_whose_bonding_differs_from_the_bulks_angstrom": 3.7, "k_mesh": [4, 2, 1], "largest_force_eV_per_angstrom": 0.058, "relaxation_settled": true, "thickest_mixed_layer_angstrom": 7.2, "contact_atoms": 88, "contact_atoms_over_3.6_angstrom_from_the_semiconductors": 19, "structure_from_the_learned_potential": {"lattice_angstrom": [[-8.004, 0.0, 0.0], [-4.002, -11.427, 0.0], [0.646, -1.347, 40.204]], "species": ["Pt", "Pt", "Pt", "Pt", "Pt", "In", "Pt", "Pt", "Pt", "Pt", "P", "P", "Pt", "P", "Pt", "Pt", "In", "In", "In", "Pt", "Pt", "Pt", "Pt", "Pt", "Pt", "Pt", "Ga", "Pt", "Pt", "Pt", "Ga", "P", "P", "Ga", "P", "P", "Pt", "Pt", "Pt", "Pt", "Pt", "Pt", "Ga", "Pt", "Pt", "P", "In", "In", "In", "P", "In", "P", "P", "P", "Ga", "P", "Ga", "P", "Ga", "P", "Ga", "P", "P", "In", "P", "In", "P", "In", "P", "In", "Ga", "P", "Ga", "P", "Ga", "P", "Ga", "P", "P", "In", "P", "In", "P", "In", "P", "In", "Ga", "P", "Ga", "P", "Ga", "P", "Ga", "P", "P", "In", "P", "In", "P", "In", "P", "In", "Ga", "P", "Ga", "P", "Ga", "P", "Ga", "P", "P", "P", "P", "P", "In", "In", "In", "In", "Ga", "Ga", "Ga", "Ga", "P", "P", "Pt", "Pt", "Pt", "In", "P", "P", "Pt", "Pt", "Pt", "Pt", "Pt", "In", "Pt", "Pt", "In", "Pt", "Pt", "Pt", "Pt", "Pt", "Pt", "Pt", "P", "In", "P", "Pt", "P", "P", "Pt", "Pt", "Pt", "Pt", "Pt", "In", "Pt", "Pt", "Pt", "Pt", "Pt", "Pt", "Pt", "Pt", "Pt", "Pt", "Pt", "Pt", "Pt", "Pt", "Pt", "Pt", "Pt", "Pt", "Pt", "Pt", "Pt", "Pt", "Pt", "Pt", "Pt", "Pt", "Pt", "Pt", "Pt", "Pt", "Pt", "Pt", "Pt", "Pt", "Pt"], "cartesian_positions_angstrom": [[-7.266, -6.935, -16.478], [-10.073, -8.456, -16.238], [-3.919, -0.918, -16.926], [-3.866, -6.184, -16.316], [-1.238, -1.336, -16.452], [-2.363, -3.86, -16.092], [-7.702, -4.026, -16.246], [-4.795, -9.037, -16.131], [-6.598, -1.38, -16.482], [-4.964, -3.55, -16.63], [-9.602, -10.779, -16.156], [-5.714, -10.943, -15.255], [-7.528, -9.612, -15.764], [-5.93, -5.309, -15.42], [-9.217, -6.139, -14.949], [-5.754, -7.347, -14.3], [-4.545, -1.595, -14.42], [-8.042, -2.317, -14.117], [-3.118, -7.63, -13.901], [-4.404, -10.156, -13.504], [-4.277, -4.288, -14.023], [-7.154, -4.879, -13.406], [-9.65, -10.206, -13.821], [-7.032, -11.013, -13.293], [-9.911, -4.784, -12.773], [-8.108, -7.927, -13.06], [-5.498, -8.271, -12.024], [-5.899, -2.526, -12.286], [-4.875, -5.94, -11.973], [-1.245, -1.18, -11.952], [-6.815, -0.239, -12.06], [-9.056, -6.503, -11.56], [-1.864, -3.236, -11.16], [-3.793, -1.307, -11.513], [-9.261, -9.539, -11.563], [-6.548, -4.32, -10.861], [-2.883, -7.894, -11.18], [-7.128, -9.414, -10.744], [-4.095, -3.762, -10.413], [-4.506, -10.171, -10.698], [-7.149, -6.506, -10.279], [-8.013, -2.757, -9.739], [-3.972, -6.105, -9.694], [-4.847, 0.176, -9.793], [-2.158, -0.272, -9.228], [-10.964, -10.773, -9.216], [-2.333, -3.244, -8.334], [-5.8, -3.112, -8.237], [-6.072, -8.919, -8.255], [-8.159, -0.908, -8.259], [-9.97, -8.574, -8.037], [-7.916, -7.08, -8.099], [-4.04, -1.147, -8.009], [-4.102, -7.246, -7.745], [-8.004, -5.714, -6.003], [-10.005, -10.119, -6.003], [-4.002, -5.714, -6.003], [-6.003, -10.119, -6.003], [-4.002, 0.0, -6.003], [-6.003, -4.406, -6.003], [0.0, 0.0, -6.003], [-2.001, -4.406, -6.003], [-8.004, -7.021, -4.002], [-10.005, -8.57, -4.002], [-4.002, -7.021, -4.002], [-6.003, -8.57, -4.002], [-4.002, -1.308, -4.002], [-6.003, -2.857, -4.002], [-8.004, -1.308, -4.002], [-2.001, -2.857, -4.002], [-8.004, -5.714, -2.001], [-10.005, -10.119, -2.001], [-4.002, -5.714, -2.001], [-6.003, -10.119, -2.001], [-4.002, 0.0, -2.001], [-6.003, -4.406, -2.001], [0.0, 0.0, -2.001], [-2.001, -4.406, -2.001], [-8.004, -7.021, 0.0], [-10.005, -8.57, 0.0], [-4.002, -7.021, 0.0], [-6.003, -8.57, 0.0], [-4.002, -1.308, 0.0], [-6.003, -2.857, 0.0], [-8.004, -1.308, 0.0], [-2.001, -2.857, 0.0], [-8.004, -5.714, 2.001], [-10.005, -10.119, 2.001], [-4.002, -5.714, 2.001], [-6.003, -10.119, 2.001], [-4.002, 0.0, 2.001], [-6.003, -4.406, 2.001], [0.0, 0.0, 2.001], [-2.001, -4.406, 2.001], [-8.004, -7.021, 4.002], [-10.005, -8.57, 4.002], [-4.002, -7.021, 4.002], [-6.003, -8.57, 4.002], [-4.002, -1.308, 4.002], [-6.003, -2.857, 4.002], [-8.004, -1.308, 4.002], [-2.001, -2.857, 4.002], [-8.004, -5.714, 6.003], [-10.005, -10.119, 6.003], [-4.002, -5.714, 6.003], [-6.003, -10.119, 6.003], [-4.002, 0.0, 6.003], [-6.003, -4.406, 6.003], [0.0, 0.0, 6.003], [-2.001, -4.406, 6.003], [-8.124, -7.036, 7.9], [-3.989, -1.424, 7.854], [-8.02, -1.432, 7.883], [-3.926, -7.077, 7.948], [-6.039, -8.427, 7.927], [-5.997, -3.015, 8.175], [-2.005, -3.018, 8.153], [-10.006, -8.813, 8.279], [-7.95, -5.529, 9.693], [-4.017, -0.043, 9.693], [-7.728, -0.137, 9.76], [-3.998, -5.538, 9.709], [-6.526, -9.658, 10.097], [-4.032, -2.943, 11.189], [-9.912, -10.156, 10.62], [-2.029, -4.178, 10.505], [-5.985, -4.212, 10.58], [-3.373, -8.277, 11.706], [-8.017, -3.117, 11.43], [-8.156, -8.767, 11.386], [-4.993, -10.383, 11.57], [-4.467, -0.848, 11.962], [-9.009, -6.684, 11.604], [-7.296, -1.054, 12.068], [-3.654, -5.715, 12.248], [-1.889, -1.208, 13.089], [-9.909, -10.366, 13.422], [-7.132, -9.801, 13.191], [-6.553, -6.144, 12.566], [-4.03, -3.238, 13.474], [-1.407, -4.047, 13.188], [-6.739, -3.524, 13.407], [-5.112, -7.978, 13.764], [-3.924, -0.702, 14.835], [-0.606, 0.846, 14.339], [-9.074, -6.628, 14.344], [-3.325, -6.653, 14.4], [-6.663, -0.989, 15.062], [-8.358, -9.766, 15.155], [-10.734, -8.66, 15.409], [-5.286, -4.277, 15.228], [-1.42, -3.563, 15.41], [-6.664, -6.104, 15.379], [-3.6, -3.036, 16.179], [-7.179, -3.328, 16.207], [-3.942, -5.854, 16.435], [-1.338, -1.337, 16.019], [-5.402, -8.186, 16.584], [-8.253, -8.027, 16.649], [-4.06, -10.507, 17.0], [-6.74, -10.55, 16.784], [-5.433, 0.68, 16.968], [-1.2, -5.403, 16.722], [-0.037, -1.837, 18.467], [-2.698, -1.824, 18.408], [-1.373, -4.103, 19.013], [-5.406, -1.842, 17.951], [-4.067, -4.125, 18.674], [-2.708, -6.441, 18.867], [-6.714, -4.133, 18.745], [-5.399, -6.417, 18.829], [-4.052, -8.727, 19.116], [-8.062, -6.425, 18.983], [-6.762, -8.741, 19.041], [-5.422, -11.084, 19.273], [-9.421, -8.749, 19.12], [-8.084, -11.131, 19.306], [-10.721, -11.118, 19.362], [-1.497, -2.254, 21.08], [-4.212, -2.221, 20.637], [-2.836, -4.523, 21.349], [-6.846, -2.272, 20.959], [-5.517, -4.555, 21.176], [-4.146, -6.866, 21.343], [-8.174, -4.538, 21.599], [-6.834, -6.85, 21.409], [-5.428, -9.18, 21.561], [-9.503, -6.843, 21.655], [-8.123, -9.136, 21.623], [-2.772, -0.013, 21.712], [-2.784, -9.172, 21.633], [-5.447, -0.135, 21.848], [-0.116, -0.092, 21.706]]}, "structure_relaxed_in_r2scan": {"lattice_angstrom": [[-8.004, 0.0, 0.0], [-4.002, -11.427, 0.0], [0.49, -1.804, 40.23]], "species": ["Pt", "Pt", "Pt", "Pt", "Pt", "In", "Pt", "Pt", "Pt", "Pt", "P", "P", "Pt", "P", "Pt", "Pt", "In", "In", "In", "Pt", "Pt", "Pt", "Pt", "Pt", "Pt", "Pt", "Ga", "Pt", "Pt", "Pt", "Ga", "P", "P", "Ga", "P", "P", "Pt", "Pt", "Pt", "Pt", "Pt", "Pt", "Ga", "Pt", "Pt", "P", "In", "In", "In", "P", "In", "P", "P", "P", "Ga", "P", "Ga", "P", "Ga", "P", "Ga", "P", "P", "In", "P", "In", "P", "In", "P", "In", "Ga", "P", "Ga", "P", "Ga", "P", "Ga", "P", "P", "In", "P", "In", "P", "In", "P", "In", "Ga", "P", "Ga", "P", "Ga", "P", "Ga", "P", "P", "In", "P", "In", "P", "In", "P", "In", "Ga", "P", "Ga", "P", "Ga", "P", "Ga", "P", "P", "P", "P", "P", "In", "In", "In", "In", "Ga", "Ga", "Ga", "Ga", "P", "P", "Pt", "Pt", "Pt", "In", "P", "P", "Pt", "Pt", "Pt", "Pt", "Pt", "In", "Pt", "Pt", "In", "Pt", "Pt", "Pt", "Pt", "Pt", "Pt", "Pt", "P", "In", "P", "Pt", "P", "P", "Pt", "Pt", "Pt", "Pt", "Pt", "In", "Pt", "Pt", "Pt", "Pt", "Pt", "Pt", "Pt", "Pt", "Pt", "Pt", "Pt", "Pt", "Pt", "Pt", "Pt", "Pt", "Pt", "Pt", "Pt", "Pt", "Pt", "Pt", "Pt", "Pt", "Pt", "Pt", "Pt", "Pt", "Pt", "Pt", "Pt", "Pt", "Pt", "Pt", "Pt"], "cartesian_positions_angstrom": [[-7.361, -6.689, -16.556], [-9.972, -8.089, -16.245], [-3.845, -0.597, -16.972], [-4.327, -6.227, -16.423], [-1.186, -1.097, -16.473], [-2.338, -4.285, -16.26], [-7.738, -3.662, -16.279], [-4.624, -8.923, -15.93], [-6.493, -0.961, -16.255], [-4.9, -3.334, -16.616], [-9.416, -10.365, -16.184], [-5.62, -10.785, -15.15], [-7.391, -9.325, -15.668], [-6.083, -5.022, -15.447], [-9.061, -6.125, -14.658], [-6.014, -7.1, -14.249], [-4.347, -1.688, -14.455], [-8.02, -1.964, -14.17], [-3.324, -7.365, -13.987], [-4.431, -10.006, -13.296], [-4.178, -4.409, -14.144], [-7.336, -4.478, -13.473], [-9.843, -10.719, -13.819], [-7.08, -11.009, -13.35], [-10.01, -4.853, -12.547], [-8.231, -8.155, -13.061], [-5.786, -8.178, -11.981], [-5.387, -2.844, -12.164], [-5.001, -5.821, -11.849], [-1.095, -0.984, -11.968], [-6.629, -0.741, -11.757], [-9.14, -6.7, -11.521], [-1.568, -3.076, -11.228], [-3.591, -1.25, -11.41], [-9.486, -9.718, -11.758], [-6.847, -4.463, -11.211], [-3.05, -8.014, -11.337], [-7.382, -9.633, -10.814], [-3.556, -3.924, -10.371], [-4.788, -10.054, -10.511], [-7.243, -6.56, -10.231], [-7.722, -2.789, -9.77], [-3.87, -6.222, -9.693], [-5.062, 0.039, -9.766], [-2.31, -0.378, -9.11], [-11.148, -10.78, -9.214], [-2.097, -3.249, -8.302], [-5.492, -3.413, -8.394], [-6.159, -8.922, -8.302], [-8.212, -0.991, -8.242], [-10.042, -8.626, -8.026], [-8.017, -7.108, -8.067], [-4.178, -1.179, -7.979], [-4.162, -7.282, -7.717], [-8.004, -5.714, -6.003], [-10.005, -10.119, -6.003], [-4.002, -5.714, -6.003], [-6.003, -10.119, -6.003], [-4.002, 0.0, -6.003], [-6.003, -4.406, -6.003], [0.0, 0.0, -6.003], [-2.001, -4.406, -6.003], [-8.004, -7.021, -4.002], [-10.005, -8.57, -4.002], [-4.002, -7.021, -4.002], [-6.003, -8.57, -4.002], [-4.002, -1.308, -4.002], [-6.003, -2.857, -4.002], [-8.004, -1.308, -4.002], [-2.001, -2.857, -4.002], [-8.004, -5.714, -2.001], [-10.005, -10.119, -2.001], [-4.002, -5.714, -2.001], [-6.003, -10.119, -2.001], [-4.002, 0.0, -2.001], [-6.003, -4.406, -2.001], [0.0, 0.0, -2.001], [-2.001, -4.406, -2.001], [-8.004, -7.021, 0.0], [-10.005, -8.57, 0.0], [-4.002, -7.021, 0.0], [-6.003, -8.57, 0.0], [-4.002, -1.308, 0.0], [-6.003, -2.857, 0.0], [-8.004, -1.308, 0.0], [-2.001, -2.857, 0.0], [-8.004, -5.714, 2.001], [-10.005, -10.119, 2.001], [-4.002, -5.714, 2.001], [-6.003, -10.119, 2.001], [-4.002, 0.0, 2.001], [-6.003, -4.406, 2.001], [0.0, 0.0, 2.001], [-2.001, -4.406, 2.001], [-8.004, -7.021, 4.002], [-10.005, -8.57, 4.002], [-4.002, -7.021, 4.002], [-6.003, -8.57, 4.002], [-4.002, -1.308, 4.002], [-6.003, -2.857, 4.002], [-8.004, -1.308, 4.002], [-2.001, -2.857, 4.002], [-8.004, -5.714, 6.003], [-10.005, -10.119, 6.003], [-4.002, -5.714, 6.003], [-6.003, -10.119, 6.003], [-4.002, 0.0, 6.003], [-6.003, -4.406, 6.003], [0.0, 0.0, 6.003], [-2.001, -4.406, 6.003], [-8.116, -7.033, 7.904], [-3.992, -1.44, 7.842], [-8.01, -1.435, 7.906], [-3.911, -7.057, 7.972], [-6.025, -8.404, 7.898], [-5.985, -3.041, 8.207], [-2.004, -3.031, 8.175], [-9.998, -8.834, 8.277], [-7.906, -5.565, 9.722], [-4.005, -0.044, 9.658], [-7.774, -0.186, 9.813], [-3.966, -5.535, 9.749], [-6.512, -9.679, 10.054], [-3.997, -2.917, 11.172], [-9.933, -10.192, 10.63], [-1.996, -4.199, 10.557], [-5.953, -4.213, 10.659], [-3.403, -8.25, 11.595], [-8.016, -3.132, 11.492], [-8.14, -8.847, 11.374], [-4.998, -10.351, 11.577], [-4.516, -0.861, 11.91], [-8.985, -6.78, 11.572], [-7.386, -1.068, 12.151], [-3.563, -5.746, 12.313], [-1.955, -1.193, 13.118], [-9.881, -10.41, 13.409], [-7.129, -9.801, 13.193], [-6.547, -6.18, 12.545], [-4.024, -3.242, 13.445], [-1.405, -4.006, 13.241], [-6.726, -3.555, 13.454], [-5.078, -8.025, 13.721], [-3.986, -0.686, 14.83], [-0.602, 0.803, 14.376], [-9.105, -6.541, 14.324], [-3.346, -6.703, 14.463], [-6.694, -0.976, 15.134], [-8.373, -9.753, 15.159], [-10.709, -8.688, 15.408], [-5.305, -4.22, 15.263], [-1.438, -3.521, 15.449], [-6.641, -6.089, 15.305], [-3.62, -2.976, 16.186], [-7.177, -3.313, 16.268], [-3.97, -5.786, 16.443], [-1.365, -1.331, 16.098], [-5.364, -8.138, 16.602], [-8.236, -7.977, 16.576], [-4.054, -10.515, 17.046], [-6.716, -10.49, 16.702], [-5.406, 0.685, 16.995], [-1.242, -5.357, 16.706], [-0.052, -1.877, 18.638], [-2.713, -1.865, 18.471], [-1.398, -4.141, 19.024], [-5.436, -1.873, 17.968], [-4.085, -4.141, 18.727], [-2.744, -6.459, 18.83], [-6.736, -4.148, 18.807], [-5.424, -6.428, 18.856], [-4.062, -8.742, 19.109], [-8.068, -6.455, 18.908], [-6.774, -8.772, 18.975], [-5.442, -11.089, 19.284], [-9.437, -8.777, 19.027], [-8.094, -11.166, 19.346], [-10.731, -11.145, 19.373], [-1.494, -2.255, 21.133], [-4.226, -2.235, 20.679], [-2.82, -4.533, 21.453], [-6.82, -2.286, 21.235], [-5.502, -4.56, 21.257], [-4.11, -6.87, 21.309], [-8.159, -4.556, 21.559], [-6.814, -6.863, 21.398], [-5.439, -9.155, 21.529], [-9.468, -6.859, 21.402], [-8.142, -9.172, 21.462], [-2.755, -0.02, 21.78], [-2.775, -9.176, 21.597], [-5.438, -0.124, 21.851], [-0.119, -0.053, 21.756]]}}], "notes_on_the_results": {"notes": ["in all of its cells the two crystals have mixed, so the interface isn't abrupt: the barrier there is that of the mixed layer found, and not of the contact's own crystal and face, and the interface energy includes the heat of that reaction, as far as this thin cell and short search let it go", "the search could add or remove atoms at the chemical potentials given, as if from a reservoir, and the interface energy includes what that gained; had the two crystals been their only source, with pure elements left over or the alloy's proportions shifted, the same cells would give −1.42 J/m², or less if those elements reacted in turn"]}, "run_times": ["structure search with the learned potential PET-MAD, 8 runs (95 to 198 atoms): 456 to 1,236 s each on 16 vCPUs (AMD EPYC).", "r²SCAN relaxation in our DFT code, 4 runs (140 to 196 atoms): 165 to 614 s each on 16 vCPUs (AMD EPYC).", "r²SCAN single point in our DFT code (140 atoms): 1,121 s on 16 vCPUs (AMD EPYC).", "r²SCAN single point in our DFT code, 3 runs (192 to 196 atoms): 202 to 744 s each on 60 vCPUs (AMD EPYC, Intel Xeon)."]}